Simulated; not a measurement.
{"material": "monolayer α-In₂Se₃ (octahedral In down) on Nb(100)", "family": "contacts to monolayer semiconductors", "design": {"channel": "octa-down-In2Se3", "contact": "Nb", "face": "(100)"}, "system": "monolayer α-In₂Se₃ (octahedral In down) on Nb(100)", "channel": "α-In₂Se₃ (octahedral In down)", "contact": "Nb", "contact_structure": "bcc", "contact_face": "(100)", "method": "One unstrained sheet on a slab of the contact, relaxed in r²SCAN+rVV10 by our DFT code, with 0.1 eV of Gaussian smearing, from a structure that the learned potential PET-MAD had chosen and relaxed. The free sheet's HSE06 band edges, with spin–orbit shifts from r²SCAN in VASP, are placed by the electrostatic potential at the sheet's innermost atoms. The values are the cells' weighted mean.", "check_against_measurements": {"summary": "Against published spectra of 18 monolayers on clean conductors (such as those of Bruix et al.), hole barriers were 0.20 eV off (root mean square, and 0.64 at worst), and the change from one channel to another 0.13 eV off, while three monolayer transistors' electron barriers (Xing et al. and Liu et al.) were 0.16 to 0.63 eV under the calculated ones. The change from one contact to another is much less sure: in those spectra it was 0.23 eV off, no better than predicting no change (0.20), and in devices, mostly of thicker flakes that were calculated as one sheet, it was 0.34 eV off against 0.42, a gain that rests on one laboratory's series, with only 5 of 14 large calculated changes measured at half their size or more. One more measured contact gave no result, as its relaxation didn't settle. A later comparison, with one spectrum each of MoSSe, WSSe, PtTe₂, phosphorene, arsenene and PbI₂ (such as that of Sakano et al.), was worse: their hole barriers were 0.38 eV off (0.73 for phosphorene), and a change of channel 0.41 eV, against 0.73 for predicting none. Beyond those, only the dichalcogenides of Mo and W, PtSe₂, InSe and GaSe were compared. The other properties, the metallic compounds and most of the other contacts weren't.", "properties": {"electron barrier": {"bar": "missed, with an error of 0.23 eV in a change of contact in spectra, against 0.20 for predicting no change, though it met the bar in devices and, over all the spectra, for a change of channel", "least_change_taken_as_resolved": "0.45 eV"}, "hole barrier": {"bar": "missed, with an error of 0.23 eV in a change of contact in spectra, against 0.20 for predicting no change, though it met the bar in devices and, over all the spectra, for a change of channel", "least_change_taken_as_resolved": "0.45 eV"}}, "failed": {"a barrier's change between two contacts, against spectra": "an error in a change of 0.23 eV, against a bar of 0.40 and 0.20 for predicting no change, though it beat that against devices"}}, "limits": "This is an ideal, clean and static contact to an undoped sheet, unlike a metal that is evaporated straight onto one. The free sheet's edges are moved rigidly, which leaves out the contact's screening of the gap and the mixing of their states. Barriers read from transistors can be far lower. Only pure Fe, Co and Ni have spin, and no charge density wave is looked for, though a contact's free top layer can relax into one. The sheet can shift one thin slab's work function by up to about 0.3 eV.", "notes": ["its edges are moved with the potential at its middle, so once carriers enter a band that lies on one side, the barriers can be off by about 0.3 eV"], "caution": "Some of these results are doubtful; see the notes after them.", "definitions": "The electron barrier is the sheet's conduction edge less the Fermi level, and the hole barrier the Fermi level less its valence edge. The spacing is between the two facing planes of atoms. The work of separation parts the two without letting either relax.", "free_sheet": {"structure": "α", "lattice_A": [4.028, 4.028], "ionisation_energy_eV": 6.893, "electron_affinity_eV": 5.355}, "values": {"electron_barrier_eV": 0.131, "hole_barrier_eV": 1.407, "work_function_of_slab_underside_eV": 3.629, "vacuum_level_change_on_adding_sheet_eV": 1.005, "rigid_work_of_separation_J_per_m2": 5.828, "spacing_between_outer_planes_A": 1.482}, "cells": [{"contact_thickness": "5 planes", "contact_strains": [0.0282, -0.021], "area_A2": 196.7, "weight": 0.5, "values": {"electron_barrier_eV": 0.171, "hole_barrier_eV": 1.367, "work_function_of_slab_underside_eV": 3.627, "vacuum_level_change_on_adding_sheet_eV": 1.049, "rigid_work_of_separation_J_per_m2": 6.004, "spacing_between_outer_planes_A": 1.427}, "largest_force_eV_per_A": 0.033, "structure_from_learned_potential": {"cell_A": [[-12.083, -6.976, 0.0], [4.028, -13.953, 0.0], [0.0, 0.0, 30.467]], "symbols": ["Se", "In", "Se", "In", "Se", "Se", "In", "Se", "In", "Se", "Se", "In", "Se", "In", "Se", "Se", "In", "Se", "In", "Se", "Se", "In", "Se", "In", "Se", "Se", "In", "Se", "In", "Se", "Se", "In", "Se", "In", "Se", "Se", "In", "Se", "In", "Se", "Se", "In", "Se", "In", "Se", "Se", "In", "Se", "In", "Se", "Se", "In", "Se", "In", "Se", "Se", "In", "Se", "In", "Se", "Se", "In", "Se", "In", "Se", "Se", "In", "Se", "In", "Se", "Nb", "Nb", "Nb", "Nb", "Nb", "Nb", "Nb", "Nb", "Nb", "Nb", "Nb", "Nb", "Nb", "Nb", "Nb", "Nb", "Nb", "Nb", "Nb", "Nb", "Nb", "Nb", "Nb", "Nb", "Nb", "Nb", "Nb", "Nb", "Nb", "Nb", "Nb", "Nb", "Nb", "Nb", "Nb", "Nb", "Nb", "Nb", "Nb", "Nb", "Nb", "Nb", "Nb", "Nb", "Nb", "Nb", "Nb", "Nb", "Nb", "Nb", "Nb", "Nb", "Nb", "Nb", "Nb", "Nb", "Nb", "Nb", "Nb", "Nb", "Nb", "Nb", "Nb", "Nb", "Nb", "Nb", "Nb", "Nb", "Nb", "Nb", "Nb", "Nb", "Nb", "Nb", "Nb", "Nb", "Nb", "Nb", "Nb", "Nb", "Nb", "Nb", "Nb", "Nb", "Nb", "Nb", "Nb", "Nb", "Nb", "Nb"], "positions_A": [[-6.321, -20.317, 21.76], [-6.3, -17.945, 20.657], [-6.116, -17.361, 18.131], [-3.872, -18.638, 17.614], [-5.746, -20.747, 14.64], [-8.17, -16.793, 22.216], [-8.399, -14.215, 21.682], [-8.602, -13.66, 19.216], [-6.832, -13.384, 16.927], [-8.663, -15.013, 15.539], [-10.201, -13.243, 23.408], [-10.345, -10.709, 22.706], [-10.28, -9.92, 20.2], [-8.383, -11.01, 18.233], [-9.897, -11.756, 14.633], [-4.499, -16.748, 22.225], [-4.323, -14.325, 21.219], [-4.583, -13.674, 18.78], [-3.074, -15.167, 16.883], [-5.497, -16.31, 14.584], [-6.196, -13.331, 22.871], [-6.306, -10.806, 22.306], [-6.43, -9.87, 19.924], [-4.609, -10.983, 17.662], [-5.212, -11.739, 14.563], [-8.196, -9.444, 23.467], [-8.285, -7.969, 20.996], [-8.153, -7.164, 18.394], [-5.643, -7.992, 17.28], [-7.396, -9.225, 14.693], [-0.546, -16.503, 22.814], [-0.194, -14.485, 21.072], [-0.482, -14.148, 18.516], [1.71, -15.52, 17.148], [-0.901, -16.248, 14.636], [-2.204, -13.217, 22.34], [-2.212, -10.769, 21.46], [-2.152, -10.205, 18.933], [-0.347, -11.665, 17.566], [-1.926, -12.834, 15.62], [-4.022, -9.649, 23.013], [-4.286, -7.3, 21.816], [-4.096, -6.694, 19.347], [-1.945, -7.538, 17.65], [-2.74, -9.256, 14.604], [-6.599, -6.354, 22.546], [-6.317, -4.014, 21.474], [-6.148, -3.302, 19.012], [-3.796, -4.364, 17.66], [-6.266, -5.619, 15.635], [1.919, -13.345, 22.052], [1.76, -10.878, 21.203], [1.885, -10.591, 18.67], [3.806, -11.505, 16.426], [1.619, -13.758, 14.635], [-0.117, -9.808, 22.742], [-0.312, -7.2, 22.261], [-0.222, -6.681, 19.794], [1.352, -7.888, 17.603], [0.684, -10.186, 15.522], [-2.448, -6.126, 23.395], [-2.239, -3.713, 22.388], [-2.05, -2.897, 19.931], [-0.086, -4.297, 18.324], [-2.559, -4.782, 14.605], [-0.308, -2.336, 23.424], [-0.222, -0.924, 20.694], [-0.129, -0.084, 18.091], [1.876, -1.8, 17.025], [-0.142, -2.328, 14.657], [-9.816, -9.279, 13.569], [-7.324, -6.858, 13.523], [-4.984, -4.677, 13.482], [-2.519, -2.287, 13.509], [-0.049, 0.034, 13.417], [-7.562, -11.568, 13.374], [-5.098, -9.304, 13.394], [-2.656, -7.003, 13.3], [-0.186, -4.678, 13.418], [-7.893, -16.342, 13.481], [-5.398, -13.988, 13.343], [-2.836, -11.673, 13.454], [-0.412, -9.325, 13.39], [2.123, -7.093, 13.457], [-5.638, -18.567, 13.268], [-3.182, -16.279, 13.383], [-0.746, -13.879, 13.494], [1.84, -11.41, 13.536], [-9.722, -6.994, 11.794], [-7.293, -4.62, 11.822], [-0.795, -16.278, 11.803], [1.654, -13.919, 11.816], [-7.938, -18.606, 11.802], [-7.49, -9.281, 11.826], [-5.014, -6.972, 11.84], [-2.575, -4.627, 11.778], [-0.116, -2.321, 11.834], [-7.716, -13.97, 11.825], [-5.239, -11.614, 11.76], [-2.781, -9.329, 11.745], [-0.324, -6.984, 11.839], [-9.946, -11.637, 11.804], [-5.509, -16.272, 11.727], [-3.056, -13.986, 11.833], [-0.525, -11.602, 11.822], [1.916, -9.297, 11.76], [-5.594, -18.604, 10.154], [-3.133, -16.278, 10.154], [-0.671, -13.953, 10.154], [1.79, -11.627, 10.154], [-7.832, -16.278, 10.154], [-7.384, -6.976, 10.154], [-4.923, -4.651, 10.154], [-2.462, -2.326, 10.154], [0.0, 0.0, 10.154], [-7.608, -11.627, 10.154], [-5.147, -9.302, 10.154], [-2.685, -6.976, 10.154], [-0.224, -4.651, 10.154], [-9.846, -9.302, 10.154], [-5.37, -13.953, 10.154], [-2.909, -11.627, 10.154], [-0.448, -9.302, 10.154], [2.014, -6.976, 10.154], [-5.482, -16.278, 8.46], [-3.021, -13.953, 8.46], [-0.559, -11.627, 8.46], [1.902, -9.302, 8.46], [-7.72, -13.953, 8.46], [-7.272, -4.651, 8.46], [-0.783, -16.278, 8.46], [1.678, -13.953, 8.46], [-7.944, -18.604, 8.46], [-7.496, -9.302, 8.46], [-5.035, -6.976, 8.46], [-2.573, -4.651, 8.46], [-0.112, -2.326, 8.46], [-9.734, -6.976, 8.46], [-5.259, -11.627, 8.46], [-2.797, -9.302, 8.46], [-0.336, -6.976, 8.46], [-9.958, -11.627, 8.46], [-5.37, -13.953, 7.0], [-2.909, -11.627, 7.0], [-0.448, -9.302, 7.0], [2.014, -6.976, 7.0], [-7.608, -11.627, 7.0], [-3.133, -16.278, 7.0], [-0.671, -13.953, 7.0], [1.79, -11.627, 7.0], [-7.832, -16.278, 7.0], [-7.384, -6.976, 7.0], [-4.923, -4.651, 7.0], [-2.462, -2.326, 7.0], [0.0, 0.0, 7.0], [-5.594, -18.604, 7.0], [-5.147, -9.302, 7.0], [-2.685, -6.976, 7.0], [-0.224, -4.651, 7.0], [-9.846, -9.302, 7.0]]}, "structure_after_dft": {"cell_A": [[-12.083, -6.976, 0.0], [4.028, -13.953, 0.0], [0.0, 0.0, 30.467]], "symbols": ["Se", "In", "Se", "In", "Se", "Se", "In", "Se", "In", "Se", "Se", "In", "Se", "In", "Se", "Se", "In", "Se", "In", "Se", "Se", "In", "Se", "In", "Se", "Se", "In", "Se", "In", "Se", "Se", "In", "Se", "In", "Se", "Se", "In", "Se", "In", "Se", "Se", "In", "Se", "In", "Se", "Se", "In", "Se", "In", "Se", "Se", "In", "Se", "In", "Se", "Se", "In", "Se", "In", "Se", "Se", "In", "Se", "In", "Se", "Se", "In", "Se", "In", "Se", "Nb", "Nb", "Nb", "Nb", "Nb", "Nb", "Nb", "Nb", "Nb", "Nb", "Nb", "Nb", "Nb", "Nb", "Nb", "Nb", "Nb", "Nb", "Nb", "Nb", "Nb", "Nb", "Nb", "Nb", "Nb", "Nb", "Nb", "Nb", "Nb", "Nb", "Nb", "Nb", "Nb", "Nb", "Nb", "Nb", "Nb", "Nb", "Nb", "Nb", "Nb", "Nb", "Nb", "Nb", "Nb", "Nb", "Nb", "Nb", "Nb", "Nb", "Nb", "Nb", "Nb", "Nb", "Nb", "Nb", "Nb", "Nb", "Nb", "Nb", "Nb", "Nb", "Nb", "Nb", "Nb", "Nb", "Nb", "Nb", "Nb", "Nb", "Nb", "Nb", "Nb", "Nb", "Nb", "Nb", "Nb", "Nb", "Nb", "Nb", "Nb", "Nb", "Nb", "Nb", "Nb", "Nb", "Nb", "Nb", "Nb", "Nb"], "positions_A": [[-6.097, -20.57, 21.944], [-6.061, -18.108, 21.103], [-6.085, -17.244, 18.694], [-3.778, -18.132, 17.308], [-5.731, -20.71, 14.648], [-8.07, -17.008, 22.502], [-8.054, -14.475, 21.846], [-8.143, -13.648, 19.451], [-6.154, -14.535, 17.649], [-7.837, -14.085, 14.643], [-10.095, -13.441, 23.208], [-10.12, -10.975, 22.335], [-10.127, -10.025, 19.893], [-8.057, -11.174, 17.916], [-10.049, -11.676, 14.66], [-4.185, -16.981, 22.614], [-3.993, -14.595, 21.562], [-4.144, -13.4, 19.321], [-2.788, -14.942, 17.306], [-5.416, -16.377, 14.577], [-5.935, -13.485, 23.084], [-6.106, -11.075, 22.13], [-6.28, -9.922, 19.839], [-4.604, -10.961, 17.624], [-5.211, -11.756, 14.609], [-8.036, -9.705, 23.235], [-8.046, -8.017, 20.916], [-8.011, -6.833, 18.495], [-5.666, -7.97, 17.445], [-7.414, -9.242, 14.653], [-0.207, -16.732, 22.868], [0.087, -14.821, 20.946], [-0.226, -13.978, 18.464], [1.849, -15.465, 17.14], [-0.951, -16.258, 14.64], [-1.766, -13.444, 22.4], [-2.087, -11.143, 21.21], [-2.1, -10.106, 18.826], [-0.238, -11.443, 17.436], [-1.886, -12.772, 15.658], [-3.808, -9.95, 22.837], [-4.098, -7.629, 21.622], [-3.925, -6.643, 19.267], [-1.834, -7.464, 17.509], [-2.748, -9.24, 14.585], [-6.312, -6.597, 22.556], [-6.053, -4.214, 21.597], [-6.005, -3.213, 19.257], [-3.8, -4.219, 17.775], [-6.084, -5.815, 15.596], [2.141, -13.521, 21.971], [2.02, -11.062, 21.129], [1.986, -10.392, 18.668], [4.036, -11.363, 16.822], [1.616, -13.692, 14.669], [0.005, -10.002, 22.465], [-0.023, -7.479, 21.799], [0.078, -6.606, 19.418], [2.001, -7.615, 17.541], [0.913, -9.978, 15.456], [-2.125, -6.464, 23.05], [-2.02, -4.013, 22.198], [-1.94, -2.935, 19.825], [0.01, -4.125, 17.949], [-2.562, -4.754, 14.629], [-0.067, -2.629, 23.184], [0.023, -1.049, 20.694], [0.002, -0.004, 18.154], [2.186, -1.531, 17.196], [-0.15, -2.238, 14.624], [-9.826, -9.229, 13.54], [-7.298, -6.858, 13.523], [-4.986, -4.738, 13.489], [-2.565, -2.261, 13.522], [-0.068, 0.108, 13.384], [-7.642, -11.653, 13.491], [-5.128, -9.362, 13.357], [-2.671, -6.974, 13.281], [-0.25, -4.604, 13.382], [-7.868, -16.353, 13.354], [-5.413, -14.016, 13.379], [-2.824, -11.698, 13.465], [-0.426, -9.317, 13.334], [1.948, -7.016, 13.35], [-5.608, -18.584, 13.232], [-3.141, -16.279, 13.277], [-0.773, -13.822, 13.503], [1.77, -11.415, 13.423], [-9.726, -6.98, 11.787], [-7.27, -4.647, 11.808], [-0.789, -16.265, 11.794], [1.656, -13.915, 11.816], [-7.95, -18.594, 11.79], [-7.496, -9.293, 11.817], [-5.033, -6.968, 11.82], [-2.592, -4.631, 11.784], [-0.122, -2.295, 11.818], [-7.746, -13.962, 11.806], [-5.262, -11.644, 11.792], [-2.798, -9.317, 11.743], [-0.354, -6.971, 11.815], [-9.968, -11.632, 11.822], [-5.505, -16.272, 11.737], [-3.034, -13.964, 11.816], [-0.55, -11.613, 11.807], [1.897, -9.287, 11.758], [-5.594, -18.604, 10.157], [-3.133, -16.278, 10.157], [-0.671, -13.953, 10.157], [1.79, -11.627, 10.157], [-7.832, -16.278, 10.157], [-7.384, -6.976, 10.157], [-4.923, -4.651, 10.157], [-2.462, -2.326, 10.157], [0.0, 0.0, 10.157], [-7.608, -11.627, 10.157], [-5.147, -9.302, 10.157], [-2.685, -6.976, 10.157], [-0.224, -4.651, 10.157], [-9.846, -9.302, 10.157], [-5.37, -13.953, 10.157], [-2.909, -11.627, 10.157], [-0.448, -9.302, 10.157], [2.014, -6.976, 10.157], [-5.482, -16.278, 8.482], [-3.021, -13.953, 8.482], [-0.559, -11.627, 8.482], [1.902, -9.302, 8.482], [-7.72, -13.953, 8.482], [-7.272, -4.651, 8.482], [-0.783, -16.278, 8.482], [1.678, -13.953, 8.482], [-7.944, -18.604, 8.482], [-7.496, -9.302, 8.482], [-5.035, -6.976, 8.482], [-2.573, -4.651, 8.482], [-0.112, -2.326, 8.482], [-9.734, -6.976, 8.482], [-5.259, -11.627, 8.482], [-2.797, -9.302, 8.482], [-0.336, -6.976, 8.482], [-9.958, -11.627, 8.482], [-5.37, -13.953, 7.05], [-2.909, -11.627, 7.05], [-0.448, -9.302, 7.05], [2.014, -6.976, 7.05], [-7.608, -11.627, 7.05], [-3.133, -16.278, 7.05], [-0.671, -13.953, 7.05], [1.79, -11.627, 7.05], [-7.832, -16.278, 7.05], [-7.384, -6.976, 7.05], [-4.923, -4.651, 7.05], [-2.462, -2.326, 7.05], [0.0, 0.0, 7.05], [-5.594, -18.604, 7.05], [-5.147, -9.302, 7.05], [-2.685, -6.976, 7.05], [-0.224, -4.651, 7.05], [-9.846, -9.302, 7.05]]}}, {"contact_thickness": "6 planes", "contact_strains": [0.0282, -0.021], "area_A2": 196.7, "weight": 0.5, "values": {"electron_barrier_eV": 0.091, "hole_barrier_eV": 1.446, "work_function_of_slab_underside_eV": 3.631, "vacuum_level_change_on_adding_sheet_eV": 0.962, "rigid_work_of_separation_J_per_m2": 5.651, "spacing_between_outer_planes_A": 1.538}, "largest_force_eV_per_A": 0.033, "structure_from_learned_potential": {"cell_A": [[-12.083, -6.976, 0.0], [4.028, -13.953, 0.0], [0.0, 0.0, 32.037]], "symbols": ["Se", "In", "Se", "In", "Se", "Se", "In", "Se", "In", "Se", "Se", "In", "Se", "In", "Se", "Se", "In", "Se", "In", "Se", "Se", "In", "Se", "In", "Se", "Se", "In", "Se", "In", "Se", "Se", "In", "Se", "In", "Se", "Se", "In", "Se", "In", "Se", "Se", "In", "Se", "In", "Se", "Se", "In", "Se", "In", "Se", "Se", "In", "Se", "In", "Se", "Se", "In", "Se", "In", "Se", "Se", "In", "Se", "In", "Se", "Se", "In", "Se", "In", "Se", "Nb", "Nb", "Nb", "Nb", "Nb", "Nb", "Nb", "Nb", "Nb", "Nb", "Nb", "Nb", "Nb", "Nb", "Nb", "Nb", "Nb", "Nb", "Nb", "Nb", "Nb", "Nb", "Nb", "Nb", "Nb", "Nb", "Nb", "Nb", "Nb", "Nb", "Nb", "Nb", "Nb", "Nb", "Nb", "Nb", "Nb", "Nb", "Nb", "Nb", "Nb", "Nb", "Nb", "Nb", "Nb", "Nb", "Nb", "Nb", "Nb", "Nb", "Nb", "Nb", "Nb", "Nb", "Nb", "Nb", "Nb", "Nb", "Nb", "Nb", "Nb", "Nb", "Nb", "Nb", "Nb", "Nb", "Nb", "Nb", "Nb", "Nb", "Nb", "Nb", "Nb", "Nb", "Nb", "Nb", "Nb", "Nb", "Nb", "Nb", "Nb", "Nb", "Nb", "Nb", "Nb", "Nb", "Nb", "Nb", "Nb", "Nb", "Nb", "Nb", "Nb", "Nb", "Nb", "Nb", "Nb", "Nb", "Nb", "Nb", "Nb", "Nb", "Nb", "Nb", "Nb", "Nb", "Nb", "Nb"], "positions_A": [[-11.896, -31.891, 24.344], [-12.05, -29.438, 23.474], [-11.998, -28.914, 20.993], [-10.261, -29.32, 18.464], [-11.857, -31.279, 17.278], [-13.894, -28.058, 24.719], [-14.191, -26.351, 22.586], [-13.792, -25.436, 20.141], [-11.563, -26.713, 19.233], [-12.904, -27.876, 16.334], [-16.218, -24.846, 23.409], [-16.137, -22.477, 22.277], [-16.118, -21.912, 19.745], [-13.568, -23.025, 18.22], [-15.308, -25.392, 16.268], [-9.821, -28.32, 24.41], [-9.97, -25.941, 23.297], [-9.61, -25.477, 20.763], [-7.325, -26.42, 19.438], [-8.434, -27.97, 16.152], [-12.244, -24.969, 24.068], [-12.038, -22.583, 23.063], [-11.983, -22.066, 20.59], [-9.638, -22.901, 19.328], [-11.405, -24.669, 17.201], [-14.271, -21.373, 23.811], [-14.052, -18.996, 22.754], [-14.224, -18.314, 20.296], [-12.598, -19.923, 18.643], [-15.178, -20.797, 16.224], [-5.86, -28.408, 24.176], [-6.004, -25.845, 23.578], [-5.698, -25.233, 21.147], [-5.901, -25.77, 16.896], [-5.08, -28.894, 17.157], [-8.089, -24.811, 24.813], [-7.955, -22.291, 24.043], [-7.859, -21.434, 21.585], [-5.894, -22.812, 19.698], [-8.123, -23.371, 16.257], [-10.308, -21.174, 24.484], [-9.822, -19.365, 22.533], [-10.12, -18.941, 19.967], [-7.807, -20.316, 18.64], [-10.526, -20.948, 16.282], [-11.876, -17.951, 23.738], [-11.968, -15.476, 22.941], [-12.034, -15.024, 20.365], [-10.102, -16.434, 19.169], [-11.755, -17.556, 17.199], [-3.862, -24.842, 24.768], [-4.032, -22.318, 24.051], [-3.983, -21.424, 21.592], [-2.131, -22.782, 19.482], [-3.314, -23.314, 16.316], [-5.982, -20.969, 25.037], [-5.971, -19.461, 22.186], [-5.874, -18.521, 19.644], [-3.634, -20.031, 18.781], [-5.666, -20.909, 16.303], [-7.867, -18.028, 23.628], [-7.98, -15.604, 22.691], [-8.037, -15.113, 20.204], [-6.207, -15.809, 18.047], [-8.011, -18.435, 16.273], [-5.927, -14.439, 23.84], [-6.005, -11.897, 23.188], [-6.389, -11.424, 20.726], [-4.426, -12.293, 19.27], [-6.406, -12.794, 17.364], [-9.74, -9.349, 15.178], [-7.287, -6.961, 15.201], [-4.815, -4.576, 15.158], [-2.48, -2.398, 15.121], [-0.031, 0.023, 15.203], [-7.472, -11.715, 15.244], [-5.022, -9.317, 15.144], [-2.661, -6.978, 14.93], [-0.234, -4.701, 14.962], [-7.739, -16.07, 15.249], [-5.508, -13.993, 15.239], [-2.884, -11.463, 15.092], [-0.473, -9.417, 15.038], [1.988, -7.122, 15.003], [-5.618, -18.547, 15.086], [-3.12, -16.161, 15.033], [-0.742, -13.906, 15.076], [1.699, -11.584, 15.148], [-9.722, -6.972, 13.488], [-7.258, -4.636, 13.437], [-0.806, -16.225, 13.515], [1.678, -13.949, 13.448], [-7.951, -18.563, 13.468], [-7.456, -9.32, 13.477], [-5.046, -6.956, 13.437], [-2.559, -4.666, 13.431], [-0.092, -2.312, 13.44], [-7.705, -13.945, 13.45], [-5.253, -11.637, 13.493], [-2.795, -9.277, 13.414], [-0.322, -7.011, 13.341], [-9.941, -11.646, 13.534], [-5.453, -16.262, 13.46], [-3.06, -13.896, 13.42], [-0.57, -11.663, 13.432], [1.911, -9.318, 13.448], [-5.594, -18.604, 11.845], [-3.133, -16.278, 11.845], [-0.671, -13.953, 11.845], [1.79, -11.627, 11.845], [-7.832, -16.278, 11.845], [-7.384, -6.976, 11.845], [-4.923, -4.651, 11.845], [-2.462, -2.326, 11.845], [0.0, 0.0, 11.845], [-7.608, -11.627, 11.845], [-5.147, -9.302, 11.845], [-2.685, -6.976, 11.845], [-0.224, -4.651, 11.845], [-9.846, -9.302, 11.845], [-5.37, -13.953, 11.845], [-2.909, -11.627, 11.845], [-0.448, -9.302, 11.845], [2.014, -6.976, 11.845], [-5.482, -16.278, 10.124], [-3.021, -13.953, 10.124], [-0.559, -11.627, 10.124], [1.902, -9.302, 10.124], [-7.72, -13.953, 10.124], [-7.272, -4.651, 10.124], [-0.783, -16.278, 10.124], [1.678, -13.953, 10.124], [-7.944, -18.604, 10.124], [-7.496, -9.302, 10.124], [-5.035, -6.976, 10.124], [-2.573, -4.651, 10.124], [-0.112, -2.326, 10.124], [-9.734, -6.976, 10.124], [-5.259, -11.627, 10.124], [-2.797, -9.302, 10.124], [-0.336, -6.976, 10.124], [-9.958, -11.627, 10.124], [-5.37, -13.953, 8.47], [-2.909, -11.627, 8.47], [-0.448, -9.302, 8.47], [2.014, -6.976, 8.47], [-7.608, -11.627, 8.47], [-3.133, -16.278, 8.47], [-0.671, -13.953, 8.47], [1.79, -11.627, 8.47], [-7.832, -16.278, 8.47], [-7.384, -6.976, 8.47], [-4.923, -4.651, 8.47], [-2.462, -2.326, 8.47], [0.0, 0.0, 8.47], [-5.594, -18.604, 8.47], [-5.147, -9.302, 8.47], [-2.685, -6.976, 8.47], [-0.224, -4.651, 8.47], [-9.846, -9.302, 8.47], [-5.259, -11.627, 7.0], [-2.797, -9.302, 7.0], [-0.336, -6.976, 7.0], [-9.958, -11.627, 7.0], [-7.496, -9.302, 7.0], [-3.021, -13.953, 7.0], [-0.559, -11.627, 7.0], [1.902, -9.302, 7.0], [-7.72, -13.953, 7.0], [-7.272, -4.651, 7.0], [-0.783, -16.278, 7.0], [1.678, -13.953, 7.0], [-7.944, -18.604, 7.0], [-5.482, -16.278, 7.0], [-5.035, -6.976, 7.0], [-2.573, -4.651, 7.0], [-0.112, -2.326, 7.0], [-9.734, -6.976, 7.0]]}, "structure_after_dft": {"cell_A": [[-12.083, -6.976, 0.0], [4.028, -13.953, 0.0], [0.0, 0.0, 32.037]], "symbols": ["Se", "In", "Se", "In", "Se", "Se", "In", "Se", "In", "Se", "Se", "In", "Se", "In", "Se", "Se", "In", "Se", "In", "Se", "Se", "In", "Se", "In", "Se", "Se", "In", "Se", "In", "Se", "Se", "In", "Se", "In", "Se", "Se", "In", "Se", "In", "Se", "Se", "In", "Se", "In", "Se", "Se", "In", "Se", "In", "Se", "Se", "In", "Se", "In", "Se", "Se", "In", "Se", "In", "Se", "Se", "In", "Se", "In", "Se", "Se", "In", "Se", "In", "Se", "Nb", "Nb", "Nb", "Nb", "Nb", "Nb", "Nb", "Nb", "Nb", "Nb", "Nb", "Nb", "Nb", "Nb", "Nb", "Nb", "Nb", "Nb", "Nb", "Nb", "Nb", "Nb", "Nb", "Nb", "Nb", "Nb", "Nb", "Nb", "Nb", "Nb", "Nb", "Nb", "Nb", "Nb", "Nb", "Nb", "Nb", "Nb", "Nb", "Nb", "Nb", "Nb", "Nb", "Nb", "Nb", "Nb", "Nb", "Nb", "Nb", "Nb", "Nb", "Nb", "Nb", "Nb", "Nb", "Nb", "Nb", "Nb", "Nb", "Nb", "Nb", "Nb", "Nb", "Nb", "Nb", "Nb", "Nb", "Nb", "Nb", "Nb", "Nb", "Nb", "Nb", "Nb", "Nb", "Nb", "Nb", "Nb", "Nb", "Nb", "Nb", "Nb", "Nb", "Nb", "Nb", "Nb", "Nb", "Nb", "Nb", "Nb", "Nb", "Nb", "Nb", "Nb", "Nb", "Nb", "Nb", "Nb", "Nb", "Nb", "Nb", "Nb", "Nb", "Nb", "Nb", "Nb", "Nb", "Nb"], "positions_A": [[-11.686, -32.034, 24.365], [-11.858, -29.544, 23.66], [-11.998, -28.519, 21.326], [-10.245, -29.374, 18.768], [-11.748, -31.327, 17.218], [-13.766, -28.18, 24.796], [-13.809, -26.618, 22.391], [-13.764, -25.372, 20.006], [-11.445, -26.569, 19.028], [-12.928, -27.875, 16.289], [-15.86, -25.058, 23.362], [-15.9, -22.676, 22.292], [-16.018, -21.895, 19.812], [-13.518, -22.83, 18.541], [-15.368, -25.35, 16.278], [-9.566, -28.431, 24.438], [-9.787, -26.145, 23.124], [-9.451, -25.37, 20.677], [-7.125, -26.283, 19.459], [-8.518, -27.93, 16.253], [-12.033, -25.125, 23.947], [-11.805, -22.738, 22.99], [-11.684, -21.965, 20.586], [-9.365, -22.868, 19.296], [-11.614, -24.47, 17.162], [-14.024, -21.501, 23.763], [-13.85, -19.108, 22.719], [-14.178, -18.215, 20.346], [-12.578, -19.785, 18.632], [-15.149, -20.874, 16.244], [-5.621, -28.522, 24.139], [-5.772, -25.98, 23.499], [-5.562, -25.063, 21.165], [-5.878, -25.818, 16.834], [-5.008, -28.826, 17.152], [-7.914, -24.99, 24.69], [-7.767, -22.524, 23.861], [-7.68, -21.49, 21.475], [-5.733, -22.705, 19.528], [-8.117, -23.389, 16.233], [-10.064, -21.331, 24.402], [-9.623, -19.478, 22.48], [-10.03, -18.832, 19.971], [-7.769, -20.163, 18.71], [-10.554, -20.927, 16.269], [-11.66, -18.069, 23.704], [-11.746, -15.59, 22.93], [-11.865, -14.865, 20.432], [-10.02, -16.321, 19.174], [-11.693, -17.491, 17.228], [-3.654, -24.997, 24.764], [-3.798, -22.497, 23.988], [-3.819, -21.556, 21.541], [-1.866, -22.714, 19.503], [-3.328, -23.312, 16.334], [-5.823, -21.161, 24.879], [-5.734, -19.558, 22.255], [-5.776, -18.499, 19.74], [-3.604, -20.074, 18.796], [-5.694, -20.88, 16.262], [-7.662, -18.12, 23.58], [-7.742, -15.704, 22.624], [-7.921, -15.0, 20.212], [-6.12, -15.945, 18.156], [-8.051, -18.417, 16.288], [-5.699, -14.589, 23.838], [-5.788, -12.048, 23.165], [-6.209, -11.321, 20.775], [-4.384, -12.271, 19.176], [-6.4, -12.871, 17.319], [-9.739, -9.303, 15.093], [-7.299, -6.933, 15.172], [-4.871, -4.531, 15.127], [-2.506, -2.405, 15.095], [-0.064, 0.005, 15.138], [-7.43, -11.701, 15.18], [-5.014, -9.366, 15.127], [-2.686, -6.988, 14.918], [-0.229, -4.715, 14.932], [-7.817, -16.076, 15.14], [-5.467, -13.915, 15.147], [-2.941, -11.561, 15.054], [-0.507, -9.376, 15.094], [1.895, -7.209, 14.999], [-5.666, -18.53, 15.033], [-3.206, -16.183, 14.945], [-0.729, -13.939, 14.973], [1.658, -11.538, 15.12], [-9.73, -6.961, 13.447], [-7.275, -4.628, 13.425], [-0.797, -16.262, 13.444], [1.671, -13.952, 13.427], [-7.972, -18.561, 13.449], [-7.455, -9.314, 13.459], [-5.038, -6.957, 13.428], [-2.577, -4.645, 13.424], [-0.094, -2.336, 13.417], [-7.732, -13.938, 13.438], [-5.259, -11.638, 13.451], [-2.81, -9.309, 13.406], [-0.356, -7.017, 13.362], [-9.93, -11.668, 13.506], [-5.506, -16.248, 13.43], [-3.055, -13.922, 13.383], [-0.573, -11.633, 13.425], [1.89, -9.323, 13.42], [-5.594, -18.604, 11.85], [-3.133, -16.278, 11.85], [-0.671, -13.953, 11.85], [1.79, -11.627, 11.85], [-7.832, -16.278, 11.85], [-7.384, -6.976, 11.85], [-4.923, -4.651, 11.85], [-2.462, -2.326, 11.85], [0.0, 0.0, 11.85], [-7.608, -11.627, 11.85], [-5.147, -9.302, 11.85], [-2.685, -6.976, 11.85], [-0.224, -4.651, 11.85], [-9.846, -9.302, 11.85], [-5.37, -13.953, 11.85], [-2.909, -11.627, 11.85], [-0.448, -9.302, 11.85], [2.014, -6.976, 11.85], [-5.482, -16.278, 10.128], [-3.021, -13.953, 10.128], [-0.559, -11.627, 10.128], [1.902, -9.302, 10.128], [-7.72, -13.953, 10.128], [-7.272, -4.651, 10.128], [-0.783, -16.278, 10.128], [1.678, -13.953, 10.128], [-7.944, -18.604, 10.128], [-7.496, -9.302, 10.128], [-5.035, -6.976, 10.128], [-2.573, -4.651, 10.128], [-0.112, -2.326, 10.128], [-9.734, -6.976, 10.128], [-5.259, -11.627, 10.128], [-2.797, -9.302, 10.128], [-0.336, -6.976, 10.128], [-9.958, -11.627, 10.128], [-5.37, -13.953, 8.494], [-2.909, -11.627, 8.494], [-0.448, -9.302, 8.494], [2.014, -6.976, 8.494], [-7.608, -11.627, 8.494], [-3.133, -16.278, 8.494], [-0.671, -13.953, 8.494], [1.79, -11.627, 8.494], [-7.832, -16.278, 8.494], [-7.384, -6.976, 8.494], [-4.923, -4.651, 8.494], [-2.462, -2.326, 8.494], [0.0, 0.0, 8.494], [-5.594, -18.604, 8.494], [-5.147, -9.302, 8.494], [-2.685, -6.976, 8.494], [-0.224, -4.651, 8.494], [-9.846, -9.302, 8.494], [-5.259, -11.627, 7.055], [-2.797, -9.302, 7.055], [-0.336, -6.976, 7.055], [-9.958, -11.627, 7.055], [-7.496, -9.302, 7.055], [-3.021, -13.953, 7.055], [-0.559, -11.627, 7.055], [1.902, -9.302, 7.055], [-7.72, -13.953, 7.055], [-7.272, -4.651, 7.055], [-0.783, -16.278, 7.055], [1.678, -13.953, 7.055], [-7.944, -18.604, 7.055], [-5.482, -16.278, 7.055], [-5.035, -6.976, 7.055], [-2.573, -4.651, 7.055], [-0.112, -2.326, 7.055], [-9.734, -6.976, 7.055]]}}], "notes_on_the_results": {"notes": ["in the first cell, the atoms of the sheet's lowest plane lie from 1.17 to 2.25 Å over the contact's top plane, and the barriers are means over places that differ by up to 0.49 eV", "in the second cell, the atoms of the sheet's lowest plane lie from 1.16 to 2.25 Å over the contact's top plane, and the barriers are means over places that differ by up to 0.75 eV", "the sheet is polar, so its ionisation energy and affinity are those of the side that faces the contact; on the free sheet's far side the vacuum level differs from that side's by −1.36 eV, in r²SCAN", "in the slab's own method the sheet's conduction edge lies at +0.00 eV from the Fermi level, so with 0.1 eV of smearing electrons enter that band and hold the Fermi level there; the electron barrier uses HSE06's edge with its spin–orbit shift, which lies at +0.13 eV from that one", "a bond in the sheet has changed by over 10%, so the barriers only say where the free sheet's edges would lie"]}, "run_times": ["starting structure from the learned potential PET-MAD, 2 runs (160 to 178 atoms): 185 to 235 s each on 16 vCPUs (AMD EPYC).", "r²SCAN+rVV10 relaxation in our DFT code, 4 runs (160 to 178 atoms): 4,220 to 5,727 s each on 60 vCPUs (AMD EPYC, Intel Xeon).", "r²SCAN+rVV10 single point in our DFT code, 2 runs (160 to 178 atoms): 262 to 352 s each on 60 vCPUs (AMD EPYC, Intel Xeon).", "r²SCAN+rVV10 single points on the whole and its two parts in our DFT code, 2 runs (160 to 178 atoms): 465 to 547 s each on 60 vCPUs (AMD EPYC)."]}